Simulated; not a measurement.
{"formula": "Ra2SrSe3", "space_group": "P-3m1", "property": "point defect", "of": {"defect": "N on Se's site", "site": ["Se", "1b", 0, 0, 0.5]}, "method": {"name": "r²SCAN+rVV10 supercell at one k-point, searched from several starting structures in PBEsol, corrected for its size, and set against HSE06's band edges", "program": "VASP 6.6.1, with our DFT code for the band edges and the permittivity, our DFT code for the search for higher spins, and pydefect 0.10.1 for the correction", "known_error": "Twenty-four acceptors' levels were 0.26 eV from measured ones on average, and mostly too deep; formation energies were 0.5 eV off for Schottky and Frenkel pairs, nearly all in halides, and a like calculation of neutral oxygen vacancies was 0.8 eV off."}, "notes": ["Charges from +3 to −1 were calculated, in a supercell of 54 atoms whose images lie 14.0 Å apart. There, at one mean-value k-point, away from Γ, VASP relaxed 20 defect structures with PBEsol, and then, with r²SCAN+rVV10, the best at each charge that the defect held. A relaxation stops, often at its first step in the second functional, once it is predicted to gain under 4 meV more in the first or 8 meV in the second, and that gain is counted. One that runs out of steps may have up to 50 meV left. The size correction (after Kumagai and Oba) uses a static permittivity of 11.4 to 11.6 by axis. Of two sites it is on the one that is lowest at a charge of −1, by 0.01 eV in PBEsol. Its other charges were started only there, and on another site its levels may differ.", "N₂ is taken as no richer than at 1000 K and 1 bar, and all else is at 0 K.", "The remaining notes are on the crystal's structure and ground state.", "Nearly all the compounds of Ra from which the hull is built are copies of like elements' compounds, so a missing competing phase is likelier than usual.", "The gap in r²SCAN+rVV10 is typically 20 to 30% too narrow, by our tests.", "With spin–orbit coupling a gap in r²SCAN+rVV10 is usually too narrow, so it needn't be nearer the real one than the gap without."], "caution": "Some of these results are doubtful; see the notes after them.", "structure": {"cell": {"a": 4.67, "c": 11.512}, "sites": [["Ra", "2d", "1/3", "2/3", 0.3243], ["Sr", "1a", 0, 0, 0], ["Se", "1b", 0, 0, 0.5], ["Se", "2d", "1/3", "2/3", 0.8514]], "relaxed_in": "r²SCAN+rVV10", "starting_structure": "a guess, made by putting other elements into another crystal's structure, with its cell estimated from like compounds, by learned potentials and a fit to DFT's volumes"}, "values": {"host_band_gap_eV": 2.96, "stable_charges": null, "transition_levels": [{"charges": "+3/+2", "above_valence_band_eV": null, "below_conduction_band_eV": null}, {"charges": "+2/+1", "above_valence_band_eV": null, "below_conduction_band_eV": null}, {"charges": "+1/0", "above_valence_band_eV": null, "below_conduction_band_eV": null}, {"charges": "0/-1", "above_valence_band_eV": 1.86, "below_conduction_band_eV": 1.1}], "formation_energy_with_fermi_level_at_valence_band_top_eV": {"+3": null, "+2": null, "+1": null, "0": 1.74, "-1": 3.6}, "formation_energy_with_fermi_level_in_mid_gap_eV": 1.74, "growth_for_these_energies": {"favours_the_defect": "most", "chemical_potentials_from_elements_at_0_K_eV": {"N": -1.03, "Se": -4.21}, "in_equilibrium_with": ["the phases into which the crystal would decompose, in its place", "N₂ gas at 1000 K and 1 bar", "solid SrSe from the Materials Project", "solid Sr₂N from the Materials Project"]}, "unpaired_electrons": {"+3": null, "+2": null, "+1": 0, "0": 1, "-1": 0}, "capture_of_a_carrier": {"charge_before": -1, "captures": "hole", "zero_phonon_line_eV": 1.86, "relaxation_energy_eV": 0.61, "mean_phonon_energy_meV": 12, "huang_rhys_factor": null, "classical_barrier_to_nonradiative_capture_eV": null, "emission_peak_if_radiative_eV": 1.25, "emission_width_at_300_K_eV": 0.42}}, "ground_state": {"method": "r²SCAN+rVV10", "program": "our DFT code", "energy_above_hull_meV_per_atom": 22, "magnetic_order": "none"}, "notes_on_the_results": {"notes": ["Aligned by the mean electrostatic potential, HSE06's valence-band top lies 0.33 eV below r²SCAN+rVV10's, and its conduction-band bottom 0.16 eV above r²SCAN+rVV10's, whose gap is 2.46 eV with the supercell's settings. These values leave out spin–orbit coupling, which narrows the ground state's gap by 0.14 eV. Unless it is said below, a deep level stays put while those edges move, so its depth changes by that edge's shift.", "At a charge of −1, it has 6 Ra at 2.99 to 3.05 Å, where Se had 6 Ra at 3.37 Å. At a charge of 0, with one unpaired electron and 92% of the atoms' spin on one N, it has 6 Ra at 3.14 to 3.21 Å, where Se had 6 Ra at 3.37 Å. At a charge of +2, with one unpaired electron and 75% of the atoms' spin on one N, it has 1 Se at 1.84 Å and 2 Ra at 2.72 to 2.80 Å, where Se had 6 Ra at 3.37 Å (of which 4 Ra are now 4.09 to 6.18 Å away), and lies 3.2 Å off the site. At a charge of +3, with two unpaired electrons and 66% of the atoms' spin on one N, it has 1 Se at 1.76 Å and 2 Ra at 2.82 Å, where Se had 6 Ra at 3.37 Å (of which 4 Ra are now 4.60 to 6.10 Å away), and lies 3.0 Å off the site.", "These energies put the crystal 22 meV per atom above its competing phases of other formulas, which is within the functional's error, so it is taken as level with them, which narrows the chemical potentials' range or fixes them.", "Where a closed shell's last filled and first empty orbitals lay close in energy and were at least partly localised, our DFT code relaxed it in r²SCAN+rVV10 both without spin and as a triplet. For the charge of +3, where they lay 0.06 eV apart, the triplet was then relaxed in VASP too, and there it lies 0.56 eV lower than the closed shell, and so takes its place. No state with opposed spins and no net moment was sought.", "At a charge of −1 the defect can capture a hole from the valence-band top, which frees 1.86 eV. The atoms then move, by 6.1 amu^½ Å in mass-weighted distance, and give 0.61 eV to phonons, so the emission peaks at 1.25 eV. Of that relaxation, 0.21 eV is the correction for the cell's size, mostly for the ions' polarisation beyond it. The motion and its forces are only those within the cell. By the forces that set off that motion, the phonons' mean energy is 12 meV. That makes the band 0.20 eV wide at half its height in the cold, and 0.42 eV at 300 K. The classical barrier to capture and the Huang–Rhys factor are too sensitive to the small forces that were left on the initial structure to be given. Any error in HSE06's gap passes into these energies. Stiff modes rule the phonons' mean energy, so a Huang–Rhys factor made from it would be a lower bound. In our tests in GaN, this method's emission peaks were 0.15 to 0.9 eV too low.", "The closed shell at a charge of +1 came out unstable beside a stable open one, from whose structure it wasn't started. So a lower form or spin of it may have been missed, and its energy and levels aren't settled.", "These numbers aren't settled, and are only for information. With the Fermi level at the valence-band top, the formation energy came out at 1.38 eV at a charge of +1.", "Its structure at a charge of +1 isn't described here, and may differ by bonds that are broken or made. Each charge's spin was chosen at a k-point that splits degenerate levels, and in PBEsol unless another came close there or a triplet was run as above, so a higher one may be the true one. At a charge of +2 and +3 it has moved so far that it is really an interstitial beside a vacancy. Only the nearest neighbours are listed, so longer bonds may be left out. HSE06 often makes so wide a gap too narrow, by a few tenths of an eV or, in the widest, by over 2 eV, so levels may lie further from one edge or both than is given, and one just inside the true gap may be missed. The edges' error also passes into the formation energies of charged states, and of those with a shallow or localised carrier.", "With two or more holes, this defect may have a lower structure than the search found, since the atoms around it can then bond or move in more ways than were tried. So the values that this is likeliest to change aren't given, and the others are for the structures that were found."]}, "run_times": {"this_property": ["Our DFT code, r²SCAN single point, 2 runs (6 atoms): 9 s (50 k-points) and 15 s (243 k-points) on 4 vCPUs (Intel Xeon).", "Our DFT code, r²SCAN single point with band energies, 3 runs (6 atoms): from 8 s (72 k-points, bands at 4 k-points) to 17 s (50 k-points, bands at 52 k-points) on 4 vCPUs (Intel Xeon), summing to 38 s.", "Our DFT code, HSE06 single point with band energies (6 atoms, 50 k-points, bands at 1 k-point): 1.7 min on 16 vCPUs (Intel Xeon).", "Our DFT code, r²SCAN DFPT Γ-point phonons, permittivity and Born charges with their ground state (6 atoms, 72 k-points, 72-point k-mesh for the field's response in a reduced basis, 400-point k-mesh for the sum of the electric susceptibility): 3.1 min on 16 vCPUs (Intel Xeon).", "pydefect, finite-size charge corrections, 24 runs: 2 to 3 s each on 4 vCPUs, summing to 58 s.", "Our DFT code, r²SCAN+rVV10 relaxation of a supercell's atoms, to compare its spins, 2 runs (54 atoms, 1 k-point, 3 steps): 1.9 min and 5.6 min (spin-polarised) on 4 vCPUs.", "Its runs, timed or not, include those on the perfect crystal, and any on an element, but not those behind its hull of competing phases."]}}